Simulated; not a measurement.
{"fragment": "Si2Cl6", "formula": "Si2Cl6", "covered_by": "I*, 7 in the cell, or 5.2 a nm²", "face": "Mo₃Si(110)", "about": "Part of a network of reactions for the thermal atomic layer deposition of Mo3Si on itself. The slab was cut from the crystal at rev-vdW-DF2's lattice (a = 4.891 Å), and is 6.7 Å thick, with its lowest 44% of atoms held and Si outermost. In rev-vdW-DF2 it had the lowest surface energy of 15 endings of 5 low-index faces that aren't polar, each in its smallest cell, at chemical potentials midway between those of the film's equilibria with its two neighbouring solids. In rev-vdW-DF2's tests of this slab with Cl, CO and an adatom, a finer k-mesh than the energies' moved an energy of adsorption by up to 0.008 eV (0.5%), a wider cell (where the site was the same) by 0.005 eV (0.3%), and more held layers by 0.05 eV (3.1%), where the percentages are of those energies' mean size.", "method": "Plane-wave PAW DFT in our DFT code. rev-vdW-DF2 made the structures and vibrations, from starts that learned potentials proposed, and r²SCAN+rVV10, optB88-vdW and RPBE are single points on those structures. optB88-vdW is close kin to rev-vdW-DF2, so their agreement shows little. RPBE has no dispersion, so it binds large fragments too weakly, to the slab and to each other. A star marks what is adsorbed. Energies are electronic, with no zero-point energy unless they say so. PET-MAD ran with D3 dispersion. The slab is Mo48Si24, with its lowest 32 atoms held, in a cell of 1.35 nm² by 27.5 Å, with a dipole correction. Its k-mesh is 2×2 shifted for structures and 3×3 shifted for energies, which are extrapolated from a Gaussian smearing of 0.2 eV. Each energy had a search for lower electronic states. rev-vdW-DF2's also tested for a magnet, and the other methods have spin only where it found one. In a bond or a structure the slab's atoms are marked (s) and the layer's (l), and z is from the slab's highest atom under the layer alone. Atoms count as bonded within 1.22 times the sum of their covalent radii plus 0.1 Å, and hollows of different stacking aren't told apart. Wavenumbers are with the slab held still, so by the reduced mass the stretch of a bond to one of its atoms is too low, by up to about half where that atom is much the lighter. The layer is held still too, so the stretch of a heavy atom's bond to one of its light atoms can be several times too low. The layer's copies are spectators, and whatever the equation names is added to them. Every structure has that same count, which stay whole on the slab but are arranged anew, and its energy is taken against the layer alone, as its own search arranged it, which needn't be the lowest way. What is added can squeeze the spectators into the rest of a small cell, which can cost more than on a wide face at this coverage. Only a metal atom that is added, bare or in a complex, may bond to spectators, and not if one of its ligands is their like. Any other bond to one counts as another species, and so as another step. Whether such a layer would form, or last at a process's temperature, isn't tested here.", "the_layer_alone_in_rev-vdW-DF2": {"copies_by_their_bonds": {"I to 1 Mo and 1 Si": 7}}, "known_errors": ["Against 9 binding energies of H, O and small molecules on Ru, Rh and Ir, derived from measurements, the mean absolute error was 0.33 eV (29% of the mean size) in rev-vdW-DF2, 0.49 (43%) in r²SCAN+rVV10, 0.33 (29%) in optB88-vdW and 0.29 (25%) in RPBE. In rev-vdW-DF2, all of them were too strong. RPBE's error is mostly that of NH₃ and two alkanes, which it binds too weakly or not at all. In rev-vdW-DF2, 7 differences between them of over 0.2 eV (0.61 on average) were 25% off, and 100% had the right sign. So rev-vdW-DF2 missed our pass mark (0.2 eV and 25%, with differences under 50% off and 85% right in sign). Trends between faces are barely tested. No measured case had a halogen, a precursor or a large ligand, or was on Mo or a compound.", "That check is of clean faces. Among spectators only two values were checked, water's binding among O on Ru and CO's barrier to burning among O on Rh (with 0.44 of a layer, against the measured 0.5), and the mean absolute error was 0.18 eV (20% of the mean size) in rev-vdW-DF2, 0.33 (37%) in r²SCAN+rVV10, 0.18 (21%) in optB88-vdW and 0.27 (30%) in RPBE. These are too few for a pass.", "A lower arrangement may exist. A fragment that is no step's reactant has seldom had such a start.", "Of 161 random states and tops on covered faces, a search twice as long from another seed found one lower by over 0.1 eV for 29 (18%), by 1.12 eV at most, and only a higher one for 25. It found one for 1 of the 2 that had none.", "In 14 random cases with no spin in the narrower cells, VASP's r²SCAN+rVV10 gave the saddles' heights over their two ends within 0.008 eV of this program's on average (1.0% of their mean size), and 0.04 eV at worst."], "search": "The learned potential PET-MAD relaxed 56 starts, and then 32 changes to the lowest. The starts brought the free molecule down onto the layer or into a hole in it, or took its poses from the clean face, so a lower form may lie behind a barrier. Another learned potential relaxed the lowest again. DFT relaxed 4 of the proposed structures.", "reaction": "Si2Cl6(g) → Si2Cl6*", "its_energy_eV": {"covered": {"rev-vdW-DF2": -0.61, "r²SCAN+rVV10": -0.66, "optB88-vdW": -0.82, "RPBE": 0.39, "range": "1.21 eV, 195% of their mean size (0.21 eV without RPBE)", "signs": "differ, but only by RPBE's"}, "clean": {"rev-vdW-DF2": -0.66, "r²SCAN+rVV10": -0.71, "optB88-vdW": -0.74, "RPBE": 0.93}}, "rise_from_the_clean_face_eV": {"rev-vdW-DF2": 0.05, "r²SCAN+rVV10": 0.05, "optB88-vdW": -0.08, "RPBE": -0.55, "range": "0.60 eV, 329% of their mean size (0.13 eV without RPBE)", "signs": "differ"}, "in_rev-vdW-DF2": {"bonded": "no bond to the slab", "bonded_on_the_clean_face": "Cl to 1 Mo (×3)", "bonds_to_the_slab_Å": "none, and the nearest contact is 3.43 Å", "own_bonds_Å": {"Cl1–Si2": 2.05, "Si2–Cl3": 2.05, "Si2–Cl4": 2.05, "Si2–Si5": 2.34, "Si5–Cl6": 2.06, "Si5–Cl7": 2.05, "Si5–Cl8": 2.05}, "bader_charge_e": -0.06, "bader_charges_e": {"Cl1": -0.72, "Si2": 2.15, "Cl3": -0.72, "Cl4": -0.72, "Si5": 2.14, "Cl6": -0.75, "Cl7": -0.72, "Cl8": -0.72}, "work_function_eV": {"the_layer_alone": 4.86, "with_it": 4.79}, "wavenumbers_cm-1": "12 17 21 27 30 32 39 60 64 117 117 122 162 164 195 197 224 329 428 552 563 573 576 592", "to_the_nearest_spectators_Å": ["Cl8–I(l) 3.98", "Cl6–I(l) 4.00", "Cl1–I(l) 4.00"], "structure_Å": "Cl1 0.00 0.00 5.35; Si2 0.60 1.89 5.87; Cl3 -0.84 3.24 5.32; Cl4 0.90 1.99 7.90; Si5 2.59 2.40 4.75; Cl6 2.22 2.20 2.73; Cl7 3.15 4.32 5.17; Cl8 4.07 1.10 5.32; I(l) 6.04 -0.21 2.11; I(l) 1.95 -1.75 2.14; I(l) -2.05 1.12 2.11"}, "notes": ["Si2Cl6* is bound differently on the clean face (Cl to 1 Mo (×3)), so the two faces' values are of unlike states."], "run_times": ["a search for a fragment's layers with the learned potential PET-MAD (84 atoms): 1,198 s on 16 vCPUs (AMD EPYC).", "anneals by molecular dynamics, and relaxations with a learned potential, and not DFT (79 atoms): 34 s on one shared H100.", "relaxations with a learned potential, and not DFT, 2 runs (79 to 87 atoms): 1 to 3 s each on one shared H100.", "rev-vdW-DF2 relaxation of a slab in our DFT code, 8 runs (79 to 87 atoms): 76 to 381 s each on 16 vCPUs (AMD EPYC, Intel Xeon).", "rev-vdW-DF2 single point on a slab in our DFT code, with a search for lower electronic states, 4 runs (79 to 87 atoms): 33 to 418 s each on 16 vCPUs (AMD EPYC).", "a search for a fragment's poses with the learned potential PET-MAD (80 atoms): 651 s on 16 vCPUs (AMD EPYC).", "a search for a fragment's poses among spectators with the learned potential PET-MAD (87 atoms): 267 s on 16 vCPUs (AMD EPYC).", "r²SCAN+rVV10 single point on a slab in our DFT code, with a search for lower electronic states, 2 runs (79 to 87 atoms): 201 to 232 s each on 16 vCPUs (AMD EPYC).", "optB88-vdW single point on a slab in our DFT code, with a search for lower electronic states, 2 runs (79 to 87 atoms): 76 to 173 s each on 16 vCPUs (AMD EPYC, Intel Xeon).", "RPBE single point on a slab in our DFT code, with a search for lower electronic states, 2 runs (79 to 87 atoms): 37 to 65 s each on 16 vCPUs (AMD EPYC).", "rev-vdW-DF2 force constants of an adsorbate by finite differences in our DFT code, 2 runs (87 atoms): 404 to 414 s each on 16 vCPUs (AMD EPYC)."]}